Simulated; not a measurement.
{"formula": "InAlP2", "space_group": "P-4m2", "property": "point defect", "of": {"defect": "interstitial H"}, "method": {"name": "r²SCAN supercell at one k-point, searched from several starting structures in PBEsol, corrected for its size, and set against HSE06's band edges, with the energies of the states that are stable or nearly so from a larger supercell of 96 atoms", "program": "VASP 6.6.1, with our DFT code for the band edges and the permittivity, and pydefect 0.10.1 for the correction", "known_error": "Hydrogen's levels were 0.07 eV from measured ones on average in eight semiconductors; formation energies were 0.5 eV off for Schottky and Frenkel pairs, nearly all in halides, and a like calculation of neutral oxygen vacancies was 0.8 eV off; those tests had no larger supercell."}, "notes": ["H₂ is taken as no richer than at 1000 K and 1 bar, and all else is at 0 K.", "Only its likeliest places were calculated, so a lower one may have been missed. Only the nearest neighbours are listed, so longer bonds may be left out.", "The remaining notes are on the crystal's structure and ground state.", "The gap in r²SCAN is typically 20 to 30% too narrow, by our tests."], "caution": "Some of these results are doubtful; see the notes after them.", "values": {"host_band_gap_eV": 2.27, "stable_charges": [1, -1], "transition_levels": [{"charges": "+1/-1", "above_valence_band_eV": 1.26, "below_conduction_band_eV": 1.01}], "formation_energy_with_fermi_level_at_valence_band_top_eV": {"+1": 0.82, "-1": 3.34}, "formation_energy_with_fermi_level_in_mid_gap_eV": 1.96, "growth_for_these_energies": {"favours_the_defect": "most", "chemical_potentials_from_elements_at_0_K_eV": {"H": -0.71}, "in_equilibrium_with": ["H₂ gas at 1000 K and 1 bar"]}}, "structure": {"cell": {"a": 4.017, "c": 5.693}, "sites": [["In", "1a", 0, 0, 0], ["Al", "1c", 0.5, 0.5, 0.5], ["P", "2g", 0, 0.5, 0.2725]], "relaxed_in": "r²SCAN", "starting_structure": "a calculated one, made by putting other elements into a structure from the Materials Project or the Crystallography Open Database and relaxing it with the learned potential PET-OMat"}, "ground_state": {"method": "r²SCAN", "program": "our DFT code", "energy_above_hull_meV_per_atom": 14, "magnetic_order": "none"}, "notes_on_the_results": {"notes": ["Charges from +1 to −1 were calculated, in a supercell of 48 atoms whose images lie 10.6 Å apart. There, at one mean-value k-point, away from Γ, VASP relaxed 14 defect structures with PBEsol, and then, with r²SCAN, the best at each charge that the defect held. A relaxation stops, often at its first step in the second functional, once it is predicted to gain under 4 meV more in the first or 8 meV in the second, and that gain is counted. One that runs out of steps may have up to 50 meV left. The size correction (after Kumagai and Oba) uses a static permittivity of 10.9.", "Aligned by the mean electrostatic potential, HSE06's valence-band top lies 0.28 eV below r²SCAN's, and its conduction-band bottom 0.08 eV above r²SCAN's, whose gap is 1.92 eV with the supercell's settings. Unless it is said below, a deep level stays put while those edges move, so its depth changes by that edge's shift.", "With r²SCAN, VASP also relaxed the states that are stable or nearly so in a larger supercell, of 96 atoms whose images lie 13.9 Å apart, and corrected them likewise. That changed their energies by +0.01 eV at +1, −0.01 eV at 0 and +0.01 eV at −1. The results include those changes, while the structures and any other state's energy are the first cell's. Counting from the valence-band top, the first cell alone gave (+1/−1) at 1.26 eV.", "The level (+1/−1) takes more than one electron at once (negative U), and there the charge 0 lies 0.55 eV higher with its electron self-trapped (and its self-interaction taken out).", "At a charge of +1, it has 1 P at 1.40 Å. At a charge of −1, it has 2 Al at 1.84 to 1.93 Å.", "These further numbers aren't settled. The distortion that traps the electron costs 0.43 eV, so that its light would peak at 1.37 eV.", "With the Fermi level at the valence-band top, the formation energy is 2.62 eV at a charge of 0. By these runs that charge is never stable.", "The remaining notes are on the crystal's structure and ground state.", "Another structure of this formula, one from Alexandria in space group I-42d, lies 14 meV per atom below the crystal."]}, "run_times": {"this_property": ["Our DFT code, r²SCAN single point (4 atoms, 96 k-points): 8 s on 4 vCPUs (Intel Xeon Platinum 8259CL).", "Our DFT code, HSE06 single point with band energies (4 atoms, 108 k-points, bands at 2 k-points): 9 s on 16 vCPUs (AMD EPYC).", "Our DFT code, r²SCAN single point with band energies (4 atoms, 245 k-points, bands at 4 k-points): 7 s on 4 vCPUs (AMD EPYC 7R43).", "Our DFT code, r²SCAN DFPT Γ-point phonons, permittivity and Born charges with their ground state (4 atoms, 150 k-points, 700-point k-mesh for the density and further k-points of its own for the field's response): 51 s on 4 vCPUs (Intel Xeon).", "pydefect, finite-size charge corrections, 19 runs: 2 to 3 s each on 4 vCPUs (AMD EPYC), summing to 48 s.", "Its runs, timed or not, include those on the perfect crystal, and any on an element, but not those behind its hull of competing phases."]}}